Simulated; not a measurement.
{"formula": "Ti3WCu2", "space_group": "P4/mmm", "property": "relaxed structure and formation energy", "method": {"name": "r²SCAN", "program": "dft", "known_error": "On alloys and other crystals with few anions or none in our tests, it missed measured formation enthalpies by 0.05 eV per atom and volumes by 1.5% on average. Its competing phases and elements may have used any of our builds. Put on one zero, their energies agreed within 0.13 meV per atom in nine of ten, but about one magnetic run in fifty ended in another state."}, "notes": ["A learned potential took the relaxation's first steps, and DFT finished it. No distortion of lower symmetry was looked for, except any that an order of spins or orbitals brings, so the crystal may be unstable against one.", "The values with spin–orbit coupling rest on a further run, with no atom moved and the spins started along c. All the others leave it out.", "The hull is built from a list of measured and predicted phases of these elements, in the same method. Most of those were relaxed by a learned potential and then loosely by DFT, which in a few left the potential's cell as it was.", "In our tests the cohesive energies of 22 transition metals missed by 0.4 eV per atom on average, and a compound carries its elements' errors in proportion.", "The states at the Fermi level are averaged over about 0.1 eV.", "A label such as Ti1 counts that element's sites, in the structure's order.", "The formation energy is relative to ω-Ti (lower in r²SCAN than its usual form), bcc W and fcc Cu.", "Our list of phases has no other structure of this formula, so none was compared.", "r²SCAN can give a metal moments that are too large, or that the real one lacks, and can choose the wrong order."], "values": {"formation_energy_eV_per_atom": -0.05, "energy_above_hull_meV_per_atom": 71, "cohesive_energy_eV_per_atom": 5.02, "band_gap_eV": 0.0, "states_at_fermi_level_per_eV_per_atom": 0.75, "unenhanced_sommerfeld_coefficient_mJ_per_K2_per_mol_of_atoms": 1.76, "density_g_per_cm3": 8.4, "volume_Å3_per_atom": 14.98, "magnetic_order": "antiferromagnetic", "kind_of_order_is_decided_in_this_method": true, "net_moment_μB_per_formula_unit": 0.0, "formation_energy_with_spin_orbit_eV_per_atom": -0.045, "band_gap_with_spin_orbit_eV": 0.0, "states_at_fermi_level_with_spin_orbit_per_eV_per_atom": 0.74, "dimensions_of_bonding": 3, "is_polar": false, "nearest_neighbours_Å": {"Ti–Cu": 2.68, "Ti–W": 2.69}, "neighbours": {"Ti1": "8 Cu at 2.70 Å and 6 Ti (2 at 3.06 and 4 at 3.13 Å)", "Ti2": "4 Cu at 2.68 Å, 4 W at 2.69 Å and 6 Ti (1 at 3.05, 1 at 3.06 and 4 at 3.13 Å)", "W": "8 Ti at 2.69 Å, 2 Cu at 3.04 Å and 4 W at 3.13 Å", "Cu": "8 Ti (4 at 2.68 and 4 at 2.70 Å), 1 W at 3.04 Å and 5 Cu (1 at 3.09 and 4 at 3.13 Å)"}, "lowest_mixture_of_other_formulas": [{"formula": "TiCu", "space_group": "P4/nmm", "share_of_atoms": 0.417, "formation_energy_eV_per_atom": -0.143, "structure_is_from": "the Materials Project"}, {"formula": "Ti2Cu", "space_group": "I4/mmm", "share_of_atoms": 0.375, "formation_energy_eV_per_atom": -0.117, "structure_is_from": "the Materials Project"}, {"formula": "TiW4", "space_group": "R-3m", "share_of_atoms": 0.208, "formation_energy_eV_per_atom": -0.085, "structure_is_from": "our own calculations"}], "energy_above_that_mixture_meV_per_atom": 71}, "structure": {"cell": {"a": 3.132, "c": 9.165}, "sites": [["Ti", "1a", 0, 0, 0], ["Ti", "2g", 0, 0, 0.3335], ["W", "1d", 0.5, 0.5, 0.5], ["Cu", "2h", 0.5, 0.5, 0.1687]], "relaxed_in": "r²SCAN", "before_relaxation": {"source": "a calculated one from the Alexandria database", "space_group": "P4/mmm", "cell": {"a": 3.154, "c": 9.2}, "sites": [["Ti", "1a", 0, 0, 0], ["Ti", "2g", 0, 0, 0.3347], ["W", "1d", 0.5, 0.5, 0.5], ["Cu", "2h", 0.5, 0.5, 0.1658]]}}, "run_times": {"relaxation_and_ground_state": ["The learned potential PET-MAD, first guess at the structure, which DFT may not use (6 atoms): 11 s on 4 vCPUs (AMD EPYC).", "r²SCAN single point, 10 runs: from 7 s (6 atoms, 384 k-points, light settings) to 1.7 min (12 atoms, 192 k-points, spin-polarised, light settings) on 4 vCPUs (Intel Xeon), summing to 5.5 min.", "r²SCAN single point, 3 runs (spin-polarised): from 10 s (24 atoms, 121 k-points, light settings) to 32 s (24 atoms, 96 k-points, light settings) on 16 vCPUs, summing to 68 s.", "r²SCAN relaxation (6 atoms, 432 k-points, spin-polarised, 6 steps): 8 s on 16 vCPUs (AMD EPYC).", "r²SCAN single point, 2 runs (12 atoms, spin-polarised, light settings): 33 s (192 k-points) and 49 s (200 k-points) on 4 vCPUs (Intel Xeon).", "r²SCAN single point with band energies (12 atoms, 484 k-points, bands at 151 k-points, spin-polarised): 19 s on 16 vCPUs (AMD EPYC).", "r²SCAN single point with density of states (12 atoms, 98 k-points, 784-point k-mesh for the density of states, spin-polarised): 9 s on 16 vCPUs (AMD EPYC).", "r²SCAN+SOC single point with density of states (12 atoms, 98 k-points, 784-point k-mesh for the density of states): 25 s on 16 vCPUs (AMD EPYC).", "Together these used 62 vCPU-minutes."]}}